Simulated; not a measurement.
{"formula": "C22H26CdCl2N6O12", "space_group": "P-1", "property": "relaxed structure and formation energy", "method": {"name": "r²SCAN+rVV10", "program": "dft", "known_error": "On molecular and organic crystals with hydrogen in our tests, none with a Hubbard U, it put 14 formation energies 0.1 eV per atom below their measured enthalpies, and made volumes 5% too small, on average. Its competing phases and elements may have used any of our builds. Put on one zero, their energies agreed within 0.13 meV per atom in nine of ten, but about one magnetic run in fifty ended in another state."}, "notes": ["The hull is built from a list of measured and predicted phases of these elements, in the same method. Most of those were relaxed by a learned potential and then loosely by DFT, which in a few left the potential's cell as it was.", "The formation energy leaves out zero-point energy, which matters with so much hydrogen.", "The cohesive energy is relative to free atoms, and not to free molecules.", "An organic compound can lie far above the hull and still keep, since its bonds change only over high barriers.", "The groups are judged by their atoms' distances, and leave out bonds to metals.", "A label such as N1 counts that element's sites, in the structure's order.", "The formation energy is relative to N₂ molecules, H₂ molecules, hcp Cd, graphite, O₂ molecules and Cl₂ molecules.", "Our list of phases has no other structure of this formula, so none was compared.", "In a crystal of molecules, the gap in r²SCAN+rVV10 was typically 35 to 45% narrower than by G₀W₀ in our tests."], "values": {"formation_energy_eV_per_atom": -0.222, "energy_above_hull_meV_per_atom": 456, "cohesive_energy_eV_per_atom": 4.53, "band_gap_eV": 2.7, "gap_is_direct": false, "least_direct_gap_eV": 2.74, "density_g_per_cm3": 1.91, "volume_Å3_per_atom": 9.45, "magnetic_order": "none", "covalent_groups_of_non_metals_per_formula_unit": {"C11H9N3": 2, "H2O": 4, "ClO4": 2}, "dimensions_of_bonding": 0, "is_polar": false, "nearest_neighbours_Å": {"H–O": 0.97, "H–C": 1.08, "N–C": 1.33, "C–C": 1.35, "O–Cl": 1.45, "N–Cd": 2.3}, "neighbours": {"N1": "2 C at 1.33 and 1.34 Å (119° apart) and 1 Cd at 2.30 Å", "N2 and N3": "2 C at 1.33 to 1.35 Å (116 to 117° apart)", "H1 and H11": "1 O at 0.97 Å, facing 1 O at 1.92 to 1.99 Å (O–H···O 169 to 170°)", "H2, H3, H5, H6, H7, H8, H10, H12 and H13": "1 C at 1.08 to 1.09 Å", "H4 and H9": "1 O at 0.98 to 0.99 Å, facing 1 N at 1.77 to 1.94 Å (O–H···N 161 to 170°)", "Cd": "2 N at 2.30 Å and 4 O (2 at 2.31 and 2 at 2.36 Å) [CdN₂O₄ octahedron, angles 86 to 94°]", "C1, C3, C7, C8 and C9": "1 H at 1.08 to 1.09 Å and 2 C at 1.35 to 1.45 Å (C–C–C 118 to 126°)", "C2, C4 and C6": "1 H at 1.08 to 1.09 Å, 1 N at 1.33 to 1.34 Å and 1 C at 1.38 to 1.40 Å (N–C–C 122 to 123°)", "C5": "3 C (2 at 1.40 and 1 at 1.45 Å)", "C10": "1 H at 1.08 Å and 2 N at 1.33 Å (N–C–N 127°)", "C11": "1 N at 1.35 Å and 2 C at 1.40 and 1.45 Å", "O1 and O4": "2 H at 0.97 to 0.99 Å (104 to 106° apart) and 1 Cd at 2.31 to 2.36 Å", "O2, O3, O5 and O6": "1 Cl at 1.45 Å", "Cl": "4 O at 1.45 Å"}, "lowest_mixture_of_other_formulas": [{"formula": "(NH4)4(CO3)(HCO3)2·H2O", "space_group": "Fmm2", "share_of_atoms": 0.268, "formation_energy_eV_per_atom": -0.915, "structure_is_from": "the Materials Project"}, {"formula": "C", "share_of_atoms": 0.261}, {"formula": "NH4Cl", "space_group": "P-43m", "share_of_atoms": 0.174, "formation_energy_eV_per_atom": -0.706, "structure_is_from": "the Materials Project"}, {"formula": "NH4HCO3", "space_group": "Pccn", "share_of_atoms": 0.145, "formation_energy_eV_per_atom": -0.965, "structure_is_from": "the Materials Project"}, {"formula": "NH4CH2O2N", "space_group": "Ibam", "share_of_atoms": 0.08, "formation_energy_eV_per_atom": -0.731, "structure_is_from": "the Materials Project"}, {"formula": "CdCO3", "space_group": "R-3c", "share_of_atoms": 0.072, "formation_energy_eV_per_atom": -1.547, "structure_is_from": "the Materials Project"}], "energy_above_that_mixture_meV_per_atom": 456}, "structure": {"cell": {"a": 7.747, "b": 7.715, "c": 11.323, "alpha": 84.46, "beta": 78.94, "gamma": 79.59}, "sites": [["N", "2i", 0.0794, 0.0744, 0.7979], ["N", "2i", 0.2955, 0.4936, 0.8273], ["N", "2i", 0.4667, 0.7466, 0.2125], ["H", "2i", 0.0731, 0.333, 0.051], ["H", "2i", 0.0895, 0.6332, 0.4058], ["H", "2i", 0.1065, 0.6969, 0.1853], ["H", "2i", 0.1337, 0.6298, 0.926], ["H", "2i", 0.1207, 0.1639, 0.4536], ["H", "2i", 0.1617, 0.5957, 0.6882], ["H", "2i", 0.2719, 0.8539, 0.7651], ["H", "2i", 0.2758, 0.9573, 0.3556], ["H", "2i", 0.3393, 0.9021, 0.1011], ["H", "2i", 0.3571, 0.3949, 0.5382], ["H", "2i", 0.3946, 0.9101, 0.9611], ["H", "2i", 0.4357, 0.7737, 0.5735], ["H", "2i", 0.4461, 0.3659, 0.9508], ["Cd", "1a", 0, 0, 0], ["C", "2i", 0.0067, 0.749, 0.3725], ["C", "2i", 0.0183, 0.7837, 0.2488], ["C", "2i", 0.1103, 0.1378, 0.5501], ["C", "2i", 0.1946, 0.9664, 0.7234], ["C", "2i", 0.2178, 0.9921, 0.5978], ["C", "2i", 0.2715, 0.4986, 0.7128], ["C", "2i", 0.3485, 0.8682, 0.5245], ["C", "2i", 0.3637, 0.8642, 0.4042], ["C", "2i", 0.3788, 0.3871, 0.6304], ["C", "2i", 0.4265, 0.3707, 0.8582], ["C", "2i", 0.4873, 0.7386, 0.3289], ["O", "2i", 0.0284, 0.7019, 0.9735], ["O", "2i", 0.1446, 0.1975, 0.2572], ["O", "2i", 0.2496, 0.4251, 0.1238], ["O", "2i", 0.3002, 0.9543, 0.0259], ["O", "2i", 0.3097, 0.3884, 0.3233], ["O", "2i", 0.4546, 0.1792, 0.1824], ["Cl", "2i", 0.2897, 0.2975, 0.222]], "relaxed_in": "r²SCAN+rVV10", "before_relaxation": {"source": "a measured one from the Crystallography Open Database", "space_group": "P-1", "cell": {"a": 7.991, "b": 8.256, "c": 11.331, "alpha": 85.81, "beta": 79.32, "gamma": 76.19}, "sites": [["N", "2i", 0.0682, 0.0654, 0.8002], ["N", "2i", 0.2837, 0.4931, 0.8221], ["N", "2i", 0.4781, 0.7439, 0.2128], ["H", "2i", 0.06, 0.277, 0.079], ["H", "2i", 0.0702, 0.6577, 0.3946], ["H", "2i", 0.1, 0.7175, 0.1921], ["H", "2i", 0.111, 0.654, 0.929], ["H", "2i", 0.126, 0.1584, 0.4729], ["H", "2i", 0.179, 0.5746, 0.6799], ["H", "2i", 0.2486, 0.8629, 0.754], ["H", "2i", 0.2966, 0.9504, 0.3655], ["H", "2i", 0.327, 0.911, 0.082], ["H", "2i", 0.3665, 0.3879, 0.5464], ["H", "2i", 0.37, 0.913, 0.97], ["H", "2i", 0.4162, 0.7825, 0.5618], ["H", "2i", 0.4235, 0.3717, 0.935], ["Cd", "1a", 0, 0, 0], ["C", "2i", 0.0037, 0.7559, 0.366], ["C", "2i", 0.0221, 0.7932, 0.2447], ["C", "2i", 0.1136, 0.135, 0.5552], ["C", "2i", 0.1842, 0.9606, 0.7231], ["C", "2i", 0.2133, 0.9899, 0.5994], ["C", "2i", 0.268, 0.4946, 0.7071], ["C", "2i", 0.3436, 0.8665, 0.5234], ["C", "2i", 0.3666, 0.8647, 0.4043], ["C", "2i", 0.378, 0.3826, 0.6269], ["C", "2i", 0.4106, 0.3737, 0.855], ["C", "2i", 0.4934, 0.7386, 0.3296], ["O", "2i", 0.0237, 0.7229, 0.9639], ["O", "2i", 0.1583, 0.2242, 0.2565], ["O", "2i", 0.2568, 0.4284, 0.1339], ["O", "2i", 0.2949, 0.94, 0.0217], ["O", "2i", 0.3159, 0.3854, 0.3296], ["O", "2i", 0.454, 0.1896, 0.186], ["Cl", "2i", 0.298, 0.3085, 0.2261]]}}, "measured": ["The calculation began from the structure of COD 7201999 (Liu et al., CrystEngComm, 2008, doi:10.1039/b802044b)."], "notes_on_the_results": {"notes": ["DFT reaches this structure both by itself and after a learned potential has taken the relaxation's first steps. No distortion of lower symmetry was looked for, except any that an order of spins or orbitals brings, so the crystal may be unstable against one.", "Its volume ends 9% smaller and its cell's b ends 7% shorter than in the measured structure from which it began. The calculation leaves out thermal and zero-point expansion.", "The strongest bonds, judged by their lengths, form separate CdC₂₂O₄N₆H₂₆ and ClO₄ groups, and the shortest contact between those is N–H at 1.77 Å. That joins two of one kind of part, and not parts of different kinds. Between atoms other than H it is N–O at 2.76 Å.", "No moments survive from a start with parallel spins.", "The band gap is indirect, from a point near k = (0.28, −0.37, 0.03) to the zone-boundary point k = (0, 0, 0.5). The least direct gap lies at a point near k = (0.06, 0.37, 0.52). Here k is in the reciprocal axes of the conventional cell."]}, "run_times": {"relaxation_and_ground_state": ["The learned potential PET-MAD, first guess at the structure, which DFT may not use (69 atoms): 25 s on 4 vCPUs (Intel Xeon).", "r²SCAN+rVV10 single point, 2 runs (69 atoms, 18 k-points, spin-polarised): 18 s each on 16 vCPUs (AMD EPYC).", "r²SCAN+rVV10 relaxation, 5 runs (69 atoms): from 8 s (12 k-points, 2 steps) to 57 s (18 k-points, 13 steps) on 16 vCPUs (AMD EPYC), summing to 2.5 min.", "r²SCAN+rVV10 single point with band energies, 2 runs (69 atoms, 18 k-points): 30 s (bands at 52 k-points) and 48 s (bands at 96 k-points) on 16 vCPUs.", "Together these used 72 vCPU-minutes."]}}